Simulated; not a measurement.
{"formula": "K3ReCl2F6", "space_group": "C2/m", "property": "band gap", "method": {"name": "HSE06, without phonons or spin–orbit coupling", "program": "dft", "known_error": "In our one test on a magnet of a 4d or 5d metal HSE06's gap was about 2 eV wider than the measured one, and in 44 magnetic insulators of 3d metals it missed by 0.7 eV on average."}, "notes": ["Spin–orbit coupling, which is left out, may change this gap.", "Coordinates of k are in the reciprocal axes of the conventional cell.", "The remaining notes are on the crystal's structure and ground state.", "The magnetic orders were compared without spin–orbit coupling, which is strong on Re, and can change which is lowest.", "r²SCAN can choose the wrong magnetic order, or give one to a crystal that really has none."], "caution": "The crystal's structure or ground state is in some doubt; see the notes after the results.", "values": {"band_gap_eV": 1.99, "gap_type": "direct", "valence_top_at": "zone-boundary point k = (0.5, 0.5, 0.5)", "conduction_bottom_at": "zone-boundary point k = (0.5, 0.5, 0.5)", "least_direct_gap_eV": 1.99, "band_gap_with_spin_orbit_eV": null}, "structure": {"cell": {"a": 13.736, "b": 7.945, "c": 4.384, "beta": 88.19}, "sites": [["K", "2a", 0, 0, 0], ["K", "4e", 0.25, 0.25, 0], ["Re", "2d", 0, 0.5, 0.5], ["Cl", "4i", 0.1634, 0, 0.4744], ["F", "4i", 0.3823, 0, 0.7544], ["F", "8j", 0.056, 0.3319, 0.738]], "relaxed_in": "r²SCAN", "starting_structure": "a calculated one from the Alexandria database"}, "ground_state": {"method": "r²SCAN", "program": "dft", "energy_above_hull_meV_per_atom": 58, "band_gap_eV": 0.52, "band_gap_with_spin_orbit_eV": 0.48, "magnetic_order": "ferromagnetic", "kind_of_order_is_decided_in_this_method": false}, "notes_on_the_results": {"notes": ["Both edges belong to the majority spin.", "HSE06 with spin–orbit coupling isn't set up here for magnets. The change that the coupling makes in r²SCAN would leave a gap of 1.95 eV, but what it does to this partly filled shell there needn't hold in HSE06.", "The remaining notes are on the crystal's structure and ground state.", "The crystal's relaxation moved far from the starting structure.", "The magnetic order is undecided, since the lowest states are too close to rank with confidence.", "The starting and relaxed structures are both distorted forms of one more symmetric crystal, but about different axes of it. The given structure, and any values by direction, are those of one domain of that distortion. A mixture of domains, or warmth, could average the distortion out."]}, "run_times": {"this_property": ["HSE06 single point with band energies (12 atoms, 45 k-points, bands at 10 k-points, spin-polarised): 69 s on 16 vCPUs (Intel Xeon)."]}}